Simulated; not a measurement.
{"formula": "Ba(O2)3", "space_group": "C2/c", "property": "vacancy", "of": {"defect": "O vacancy", "charge": 0}, "method": {"name": "r²SCAN supercell, relaxed in a fixed cell", "program": "dft", "known_error": "In 25 pure metals the vacancy's energy was 0.3 eV from the measured one on average and up to 1.1 eV off, and O's in twelve oxides 0.8 eV and up to 1.9; no alloy or metallic compound was checked, and of magnetic compounds only two oxides, whose O vacancies were 0.3 and 0.9 eV too high."}, "notes": ["Only the neutral defect was calculated, though in a crystal with a gap a charged one may cost less.", "An element's sites are numbered in the order in which the structure lists them.", "The remaining notes are on the crystal's structure and ground state.", "Where the moments lie on non-metals, the gap in r²SCAN can be far narrower than a hybrid functional's.", "r²SCAN can choose the wrong magnetic order, or give one to a crystal that really has none."], "caution": "The crystal's structure or ground state is in some doubt; see the notes after the results.", "structure": {"cell": {"a": 9.588, "b": 5.938, "c": 8.003, "beta": 91.53}, "sites": [["Ba", "4e", 0, 0.2201, 0.25], ["O", "8f", 0.0428, 0.4343, 0.9582], ["O", "8f", 0.1602, 0.0599, 0.5329], ["O", "8f", 0.2082, 0.153, 0.6643]], "relaxed_in": "r²SCAN", "starting_structure": "a calculated one from the Materials Project"}, "values": {"formation_energy_with_its_atom_put_in_its_element_eV": null, "element_as": null, "change_of_net_moment_muB": null}, "ground_state": {"method": "r²SCAN", "program": "dft", "energy_above_hull_meV_per_atom": 76, "magnetic_order": "ferromagnetic", "kind_of_order_is_decided_in_this_method": false}, "notes_on_the_results": {"notes": ["Its energy isn't settled. Of the 55 atoms over 5.1 Å away, it moves 16 by more than the 0.5 Å that is allowed. The largest such move is Ba's 1.37 Å, so the supercell may be too small for it, or the crystal unstable. With the atom put back, the supercell doesn't return to the crystal's state, but stays 0.59 eV above it. It changes the moments of atoms over 5.1 Å away by up to 0.3 μB, so the supercell has left the crystal's magnetic state. In a supercell of 84 atoms that repeats every 10.1 Å, the calculation gave 0.69 eV for the vacancy on O3, against O₂ molecules. Relaxed again without the vacancy, the supercell stays 0.59 eV above the undistorted crystal, so the vacancy is set against the undistorted one, with only 0.05 eV taken off for that. The cell's net moment changed by −4.00 μB. A lone vacancy's energy in this crystal may be very different, so nothing here counts as a value. A learned potential (PET-OMat) gave DFT its first guess.", "The remaining notes are on the crystal's structure and ground state.", "Started from a learned potential's guess instead, DFT relaxes the crystal into another form, with space group Cc and 15.89 Å³ per atom, which is 4 meV per atom lower.", "Another structure of this formula, one from the Materials Project in space group Pbca, lies 5 meV per atom below the crystal."]}, "run_times": {"this_property": ["The learned potential PET-OMat, relaxations of a supercell with a vacancy (83 atoms, 3 defect positions): 5.4 min on 16 vCPUs (AMD EPYC).", "r²SCAN relaxation in a fixed cell, unconverged (83 atoms, 12 k-points, spin-polarised, 62 steps): 2.2 h on 16 vCPUs (AMD EPYC).", "r²SCAN relaxation in a fixed cell, 5 runs (83 atoms, 12 k-points, spin-polarised): from 10 s (7 steps) to 26 s (29 steps) on one H100 GPU, summing to 90 s.", "r²SCAN relaxation in a fixed cell, 2 runs (12 k-points, spin-polarised): 10 min (83 atoms, 29 steps) and 11 min (84 atoms, 31 steps) on 16 vCPUs (AMD EPYC).", "r²SCAN relaxation in a fixed cell, unconverged (83 atoms, 12 k-points, spin-polarised, 60 steps): 41 s on one H100 GPU.", "r²SCAN single point, 4 runs (spin-polarised): from 64 s (14 atoms, 72 k-points) to 8.8 min (83 atoms, 12 k-points) on 4 vCPUs (Intel Xeon), summing to 20 min.", "r²SCAN single point, 2 runs (83 atoms, spin-polarised): 2.3 min (12 k-points) and 4.0 min (36 k-points) on 16 vCPUs (AMD EPYC).", "r²SCAN single point (84 atoms, 36 k-points, spin-polarised): 10 s on one H100 GPU.", "r²SCAN single point (83 atoms, 12 k-points, spin-polarised): 1.9 min on 16 vCPUs (AMD EPYC).", "Together these used 46 vCPU-hours and 2.3 min of an H100.", "Its runs, timed or not, include those on the perfect crystal, but not any shared ones behind its element's energy."]}}